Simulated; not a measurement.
{"formula": "KCe2CuS5", "space_group": "I4/mcm", "property": "spin–orbit splittings at the band edges", "method": {"name": "r²SCAN with spin–orbit coupling", "program": "dft", "known_error": "In our tests on 11 semiconductors with no atom heavier than tellurium, r²SCAN's split-off energies were typically 5% under the measured ones (in Carrier and Wei, arXiv:cond-mat/0403409), while its gaps are usually too narrow, and its spin splittings have had only one test against measurement (Sakano et al., arXiv:1205.3005)."}, "notes": ["The bands, and so the gap, were made self-consistent with spin–orbit coupling, with no atom moved.", "The crystal has an inversion, which with time reversal keeps every level twofold, so no band's spins are split.", "Coordinates of k are in the reciprocal axes of the conventional cell.", "The remaining notes are on the crystal's structure and ground state.", "r²SCAN leaves the 4f electron of trivalent Ce at the Fermi level, which can make an insulator a metal. A partly filled 4f shell has several states in r²SCAN, and a calculation can end in one that is up to 0.1 eV per atom above the lowest.", "r²SCAN puts Cu's and Ag's filled d levels too high, so such a compound's gap is typically 0.6 to 1.1 eV too narrow, and can close."], "caution": "Some of these results are doubtful; see the notes after them.", "structure": {"cell": {"a": 7.747, "c": 13.378}, "sites": [["K", "4a", 0, 0, 0.25], ["Ce", "8h", 0.1657, 0.6657, 0], ["Cu", "4b", 0, 0.5, 0.25], ["S", "4c", 0, 0, 0], ["S", "16l", 0.1444, 0.6444, 0.3714]], "relaxed_in": "r²SCAN", "starting_structure": "a calculated one from the Alexandria database"}, "values": {"r²SCAN_gap_without_the_coupling_eV": 0.29, "r²SCAN_gap_with_the_coupling_eV": 0.22, "valence_top_at": "zone-boundary point k = (0.5, 0.5, 0)", "conduction_bottom_at": "zone-boundary point k = (0, 0, 1)", "valence_spin_splitting_meV": 0, "valence_spin_splitting_coefficient_α_eV_Å": 0, "conduction_spin_splitting_meV": 0, "conduction_spin_splitting_coefficient_α_eV_Å": 0}, "ground_state": {"method": "r²SCAN", "program": "dft", "energy_above_hull_meV_per_atom": 69, "magnetic_order": "none"}, "notes_on_the_results": {"notes": ["In so narrow a gap the coupling may have inverted the bands, which this calculation doesn't check.", "Without the coupling, the conduction edge at the zone-boundary point k = (0, 0, 1) has three levels within 100 meV. With it, the second pair of levels there lies 93 meV higher than the first, and the third 131 meV higher. The closest fit to one threefold level has a split-off energy of 76 meV. That doesn't count as a value, since they may be unrelated f levels of Ce.", "Without the coupling, the valence edge isn't a threefold level that lies clear of the other bands, so it gets no split-off energy.", "The remaining notes are on the crystal's structure and ground state.", "Its Ce comes out tetravalent, with no moment, which is doubtful in a compound without N, O, F or Cl: in our tests Ce was trivalent in all 30 such compounds that had a gap and a measured structure, though most of their formulas ask for that. So the real crystal, if it exists, may have moments on Ce, and then a narrower gap or none, whatever the method's usual error."]}, "run_times": {"this_property": ["r²SCAN+SOC single point with band energies (18 atoms, 36 k-points, with a search for the band edges over many further k-points): 23 s on 16 vCPUs (Intel Xeon)."]}}